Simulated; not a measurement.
{"formula": "LaCu2Zn4", "space_group": "I4/mmm", "property": "orbital make-up of the electronic states", "method": {"name": "r²SCAN, with Löwdin's projections of the states", "program": "our DFT code", "known_error": "In our tests on 61 crystals, our DFT code and VASP agreed within 0.05 eV on a centre and 1 point on a share nine times in ten, but another choice of orbitals often changes a share by 10 to 60% of itself, and typically moves a centre by 0.1 eV, or by 0.3 for an early metal's d and 0.7 for a metal's p."}, "notes": ["Our DFT code projects the states on free atoms' orbitals, made orthogonal by Löwdin's method, and our own script averages over energy, so counts and shares are approximate.", "A shell's centre is the mean energy of the middle 80% of its filled states, over all its element's atoms, and its marks are the means around their 10% and 90% points. Its count includes its share of the bonds, so a formally empty shell has one too.", "In our tests against measurement (in arXiv:1505.05245 and arXiv:2007.11150), r²SCAN put the d states of Zn and Cd 1.6 to 3.2 eV too high.", "Energies are from the Fermi level, and states are counted down to −12 eV, or −17 for La 5d and Zn 3d. A shell may have gaps between its marks, so its centre is a mean and needn't be a level. Weight in a distant band can pull a mark far out, and the centre too.", "Densities of states are of both spins, and are converged to about 5%, except beside narrow peaks and in dips. Those at the Fermi level are averaged over about 0.1 eV, so beside a steep edge they take in its tail.", "The d shell of La is wide enough to take in part of the neighbours' states, so its weight in the filled states and at the Fermi level can be too high.", "The f shell of La is empty in the free atom, so its count is mixed in from other states, and its weight in the filled states and at the Fermi level depends much on the projection."], "caution": "Some of these results are doubtful; see the notes after them.", "structure": {"cell": {"a": 6.645, "c": 5.115}, "sites": [["La", "2a", 0, 0, 0], ["Cu", "4d", 0, 0.5, 0.25], ["Zn", "8h", 0.3087, 0.3087, 0]], "relaxed_in": "r²SCAN", "starting_structure": "a calculated one from the Alexandria database"}, "values": {"filled_shells": {"La 5d": {"electrons_per_atom": 3.3, "centre_eV": -2.77, "lower_mark_eV": -6.8, "upper_mark_eV": -0.5}, "La 4f": {"electrons_per_atom": 0.2, "centre_eV": -1.69, "lower_mark_eV": -5.7, "upper_mark_eV": -0.2}, "Cu 3d": {"electrons_per_atom": 9.8, "centre_eV": -3.0, "lower_mark_eV": -3.8, "upper_mark_eV": -2.2}, "Zn 3d": {"electrons_per_atom": 9.9, "centre_eV": -7.7, "lower_mark_eV": -8.1, "upper_mark_eV": -7.2}}, "states_at_the_fermi_level_per_eV_per_atom": 0.31, "mean_states_per_eV_per_atom_in_ranges_from_the_fermi_level": {"−1.5 to 0 eV": 0.41, "−0.3 to 0 eV": 0.29, "0 to 0.3 eV": 0.27, "0 to 1.5 eV": 0.38}, "shares_at_the_fermi_level_percent": {"La 5d": 29, "Cu 3d": 8, "La 4f": 5, "Zn 3d": 1, "the rest": 57}, "states_at_the_fermi_level_per_eV_per_atom_of_its_element": {"La 5d": 0.64, "La 4f": 0.11, "Cu 3d": 0.085, "Zn 3d": 0.007}}, "ground_state": {"method": "r²SCAN", "program": "our DFT code", "energy_above_hull_meV_per_atom": 95, "magnetic_order": "none"}, "notes_on_the_results": {"notes": ["Within 1.5 eV of the Fermi level the density of states, per eV and atom and averaged over about 0.1 eV, is highest (0.71) at the upper end of that range. Within 1.5 eV of the Fermi level it is lowest (0.26) at +0.25 eV.", "The rest of the states lies in shells that aren't named, such as most elements' outer s, or in no orbital, as between the atoms. At the Fermi level it is so large that the named shells are a poor description. Most metals' empty p shells aren't projected on, so their neighbours' counts and shares take in part of that weight."]}, "run_times": {"this_property": ["Our DFT code, r²SCAN single point with density of states (7 atoms, 9×9×9 k-mesh, 16×16×16 k-mesh for the density of states): 12 s on 16 vCPUs (AMD EPYC)."]}}